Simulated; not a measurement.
{"molecule": "W(NO)", "what": "How nitrosyltungsten ionises, takes up an electron and breaks into ions, in the gas", "formula": "NOW", "ligands": {"NO": "nitrosyl"}, "about": "Each species is calculated as one molecule in vacuum, in its lowest form found. Molecules are chosen to fill series, and some have never been made.", "series": ["The ions of M(NO), in the gas", "The ions of WL (L neutral), in the gas", "The ions of W(CO)ₙ(NO), in the gas", "Ions by the loss of NO from M(NO), in the gas", "Ions by the loss of L from WL (L neutral), in the gas", "Ions by the loss of NO from W(CO)ₙ(NO), in the gas"], "method": {"program": "PySCF 2.15.1, with density fitting. Our own code converges most of its orbitals, by direct minimisation, moves the atoms, and does some of its sums in a faster order.", "structures": "Relaxed in ωB97X-D3(BJ) and def2-TZVP (def2-SVP on C and H past 12 atoms), with core potentials beyond Kr, and with diffuse s and p functions for an anion. Differences of its forces gave the harmonic vibrations. Hirshfeld's charges and spins rest on spherical, spin-restricted Hartree–Fock atoms in their ground configurations, with fractional fillings.", "search": "A neutral's shapes, conformers and spins were searched with the learned potential OrbMol-v2, and then with DFT. Each ion was relaxed in its likely spins, first in def2-SVP, from the neutral's structure, from forms that the potential proposed and, with up to 8 atoms, from stretched and bent ones. It's the lowest form that any start reached, even if its bonds changed. Other isomers weren't searched for, and may lie lower.", "energies": "Differences of single points on those structures, with all electrons and scalar relativity (X2C), in x2c-TZVPPall with diffuse s, p and d functions (on H, x2c-TZVPall with a diffuse s). Each electronic state is the lowest found in ωB97X-D3(BJ), and the other methods start from it. Open shells are unrestricted, and so is a singlet where that was found to lower it. The main method is ωB97M-V, whose VV10 term is added after convergence, and B2GP-PLYP is a double hybrid. Each species has the spin that is lowest in ωB97M-V, unless all three other functionals put another lower. PBE0, and r²SCAN more so, tend to spread a hole or an extra electron too widely, which makes such ions too stable. An anion counts only if it holds its electron, in ωB97M-V and at its own structure, since the energy of one that doesn't depends on the basis.", "CCSD(T)": "On BHandHLYP's determinant of the same state, in x2c-QZVPPall with diffuse s to f functions (on H, x2c-TZVPPall with diffuse s and p). The empty orbitals are cut to the natural ones with fillings over about 10⁻⁴, and MP2 adds the rest. The valence is correlated, with the outer core of groups 1 to 12 and the filled d shell of groups 13 and 14. It isn't extrapolated to a complete basis.", "shared_terms": "Every method's value includes the same spin–orbit shift, from two-component X2C with Boettger's screening, in a split-valence basis, with 30% exact and 70% non-collinear Slater exchange, whose spin part is scaled where a transition metal's spin would otherwise change. In tests that scaling itself lowered a state by up to 0.14 eV (2% of an ionisation energy), and which states had it isn't recorded. The shift can also miss much of a degenerate level's lowering, which matters most in small radicals of heavy metals. Adiabatic values and thresholds are for 0 K, with the same unscaled zero-point energies. Vertical ones have none. An affinity is positive where the anion lies below the neutral.", "neutrals_whose_search_was_refined_in_PBE0-D3(BJ)_in_dft": ["NO"]}, "checks_against_measurements": ["On 24 measured vertical ionisation energies of transition metals' compounds (d⁰ and d¹⁰ halides and oxides, metallocenes and two carbonyls), ωB97M-V is off by a mean of 0.22 eV (2.3%), which passes the limit of 5% that was set beforehand, as do its trends. It had no case like this one, so this counts as unchecked.", "On 23 measured adiabatic ionisation energies of transition metals' compounds (small oxides, carbonyls, Cp compounds and three monofluorides), ωB97M-V is off by a mean of 0.22 eV (2.9%), which passes the limit of 5% that was set beforehand, as do its trends. It had no case like this one, so this counts as unchecked.", "On 36 measured adiabatic electron affinities of transition metals' compounds (mostly oxides and carbonyls, with only two halides), ωB97M-V is off by a mean of 0.20 eV (9.8%), which passes the limit of 12% that was set beforehand, as do its trends. It had no case like this one, so this counts as unchecked.", "On 14 measured vertical detachment energies (two thirds of them of metal halides' closed-shell anions), ωB97M-V is off by a mean of 0.13 eV (2.7%), but that is too few to judge. It gave no value for 1 more. Its mean signed error is -2.0%, and its largest is 0.22 eV. Its differences between related molecules are 17% off, and 5 of the 5 that are clearly not zero have the right sign. The other methods' mean errors are PBE0-D3(BJ) 11.1% on 14, r²SCAN-D4 15.0% on 14, B2GP-PLYP-D3(BJ) 5.4% on 14, CCSD(T) 1.2% on 14.", "On 16 measured thresholds of dissociative ionisation (of halomethanes, three hydrides and three carbonyls), ωB97M-V is off by a mean of 0.25 eV (2.1%), which passes the limit of 3% that was set beforehand, as do its trends. It had no case like this one, so this counts as unchecked.", "Vertical affinities and the other thresholds have no check of their own."], "check_of_the_search": "120 of these molecules, of up to 25 atoms, were drawn at random and calculated again from other starts, with twice the search. Of 63 main-group ones, 59 kept their ionisation energies and adiabatic affinity within 0.05 eV (about 0.5% of an ionisation energy), and in 1 a value changed by over 0.2 eV or only one search found the ion. Of 57 with a transition metal, 54 kept their ionisation energies and adiabatic affinity within 0.05 eV (about 0.5% of an ionisation energy), and in none a value changed by over 0.2 eV or only one search found the ion.", "check_in_a_second_code": "Psi4 1.11 repeated ωB97M-V's single points for 56 small molecules drawn at random, from its own first guess and with no search for the electronic state. Of 99 adiabatic ionisation energies and affinities, 88 agree within 0.02 eV (about 0.2% of an ionisation energy, or 1% of an affinity), and 9 differ by over 0.1 eV. In 8 of those Psi4's total energies are the higher, as they would be if it stopped in a higher state. The median difference is 0.3 meV. ", "doubts": ["Some of these results are doubtful; see the notes after them."], "ionisation": {"vertical_ionisation_energy": {"eV": {"ωB97M-V": 7.96, "PBE0-D3(BJ)": 8.16, "r²SCAN-D4": 8.22, "B2GP-PLYP-D3(BJ)": 8.08, "CCSD(T)": 8.11}, "agreement": "They agree on its sign, and span 0.26 eV (3% of ωB97M-V's).", "of_which_eV": {"spin–orbit": -0.02}}, "adiabatic_ionisation_energy": {"eV": {"ωB97M-V": 7.88, "PBE0-D3(BJ)": 8.08, "r²SCAN-D4": 8.16, "B2GP-PLYP-D3(BJ)": 8.02, "CCSD(T)": 8.06}, "agreement": "They agree on its sign, and span 0.28 eV (4% of ωB97M-V's).", "of_which_eV": {"zero-point": 0.0, "spin–orbit": -0.01}}, "the_ion's_relaxation_from_the_neutral's_structure_in_ωB97M-V_eV": -0.09, "the_orbital_that_is_emptied_in_ωB97M-V": {"percent_on": {"O 2p": 51, "W 5d": 26, "N 2p": 21}, "rms_radius_Å": 1.5, "without_that_electron_it_is_a": "quintet"}}, "attachment": {"vertical_electron_affinity": {"eV": {"ωB97M-V": 1.72, "PBE0-D3(BJ)": 1.47, "r²SCAN-D4": 1.43, "B2GP-PLYP-D3(BJ)": 1.7, "CCSD(T)": 1.88}, "agreement": "They agree on its sign, and span 0.45 eV (26% of ωB97M-V's).", "of_which_eV": {"spin–orbit": 0.02}}, "adiabatic_electron_affinity": {"eV": {"ωB97M-V": 1.79, "PBE0-D3(BJ)": 1.52, "r²SCAN-D4": 1.49, "B2GP-PLYP-D3(BJ)": 1.83, "CCSD(T)": 1.96}, "agreement": "They agree on its sign, and span 0.47 eV (26% of ωB97M-V's).", "of_which_eV": {"zero-point": 0.01, "spin–orbit": 0.02}}, "anion's_vertical_detachment_energy": {"eV": {"ωB97M-V": 1.83, "PBE0-D3(BJ)": 1.56, "r²SCAN-D4": 1.5, "B2GP-PLYP-D3(BJ)": 1.81, "CCSD(T)": 1.96}, "agreement": "They agree on its sign, and span 0.46 eV (25% of ωB97M-V's).", "of_which_eV": {"spin–orbit": 0.02}}, "the_ion's_relaxation_from_the_neutral's_structure_in_ωB97M-V_eV": -0.05, "the_extra_electron's_orbital_in_the_relaxed_anion_in_ωB97M-V": {"percent_on": {"W 6s": 80, "W 5d": 4, "beyond the free atoms' filled and partly filled shells": 13}, "rms_radius_Å": 2.2, "without_that_electron_it_is_a": "quartet"}}, "breaking": {"a_threshold_is": "The least energy that an electron has to bring, for two parts at rest in their lowest forms. An ion can appear later than that, since no barrier or rate of breaking is calculated, and attachment happens only at the molecule's resonances, which aren't calculated either. A negative threshold means that the step gives out energy. To break a bond into neutrals or an ion pair, an electron usually has to excite the molecule first, which can take several eV more than the energy given. Only the breaks that are listed were calculated, and another, such as one within a ligand or the loss of H2 or HX, may need less.", "breaks": [{"parts": [{"species": "W", "name": "tungsten atom", "spins": {"W": "septet", "W⁺": "sextet", "W⁻": "sextet"}, "in_ωB97M-V_eV": {"adiabatic ionisation energy": 7.57, "adiabatic electron affinity": 1.06}}, {"species": "NO", "name": "nitric oxide", "spins": {"NO": "doublet", "NO⁺": "singlet", "NO⁻": "triplet"}, "in_ωB97M-V_eV": {"adiabatic ionisation energy": 9.35, "adiabatic electron affinity": 0.11}}], "thresholds": [{"bond dissociation energy at 0 K": "W(NO) → W + NO", "eV": {"ωB97M-V": 2.68, "PBE0-D3(BJ)": 3.07, "r²SCAN-D4": 3.35, "B2GP-PLYP-D3(BJ)": 2.9, "CCSD(T)": 2.91}, "agreement": "They agree on its sign, and span 0.67 eV (25% of ωB97M-V's).", "of_which_eV": {"zero-point": -0.06, "spin–orbit": 0.12}}, {"dissociative ionisation": "e⁻ + W(NO) → W⁺ + NO + 2 e⁻", "eV": {"ωB97M-V": 10.25, "PBE0-D3(BJ)": 10.89, "r²SCAN-D4": 11.28, "B2GP-PLYP-D3(BJ)": 10.43, "CCSD(T)": 10.55}, "agreement": "They agree on its sign, and span 1.03 eV (10% of ωB97M-V's).", "of_which_eV": {"zero-point": -0.06, "spin–orbit": -0.18}, "dissociation_energy_of_W(NO)⁺_into_these_in_ωB97M-V_eV": 2.36}, {"dissociative ionisation": "e⁻ + W(NO) → W + NO⁺ + 2 e⁻", "eV": {"ωB97M-V": 12.02, "PBE0-D3(BJ)": 12.64, "r²SCAN-D4": 12.94, "B2GP-PLYP-D3(BJ)": 12.24, "CCSD(T)": 12.12}, "agreement": "They agree on its sign, and span 0.92 eV (8% of ωB97M-V's).", "of_which_eV": {"zero-point": -0.03, "spin–orbit": 0.13}, "dissociation_energy_of_W(NO)⁺_into_these_in_ωB97M-V_eV": 4.14}, {"dissociative attachment": "e⁻ + W(NO) → W⁻ + NO", "eV": {"ωB97M-V": 1.61, "PBE0-D3(BJ)": 2.31, "r²SCAN-D4": 2.66, "B2GP-PLYP-D3(BJ)": 1.89, "CCSD(T)": 1.81}, "agreement": "They agree on its sign, and span 1.05 eV (65% of ωB97M-V's).", "of_which_eV": {"zero-point": -0.06, "spin–orbit": 0.1}, "dissociation_energy_of_W(NO)⁻_into_these_in_ωB97M-V_eV": 3.4}, {"dissociative attachment": "e⁻ + W(NO) → W + NO⁻", "eV": {"ωB97M-V": 2.57, "PBE0-D3(BJ)": 2.87, "r²SCAN-D4": 3.06, "B2GP-PLYP-D3(BJ)": 2.84, "CCSD(T)": 2.9}, "agreement": "They agree on its sign, and span 0.49 eV (19% of ωB97M-V's).", "of_which_eV": {"zero-point": -0.1, "spin–orbit": 0.13}, "dissociation_energy_of_W(NO)⁻_into_these_in_ωB97M-V_eV": 4.36}, {"ion pair": "e⁻ + W(NO) → W⁺ + NO⁻ + e⁻", "eV": {"ωB97M-V": 10.14, "PBE0-D3(BJ)": 10.69, "r²SCAN-D4": 10.98, "B2GP-PLYP-D3(BJ)": 10.37, "CCSD(T)": 10.54}, "agreement": "They agree on its sign, and span 0.84 eV (8% of ωB97M-V's).", "of_which_eV": {"zero-point": -0.1, "spin–orbit": -0.17}}]}], "notes": ["In ωB97M-V the lowest dissociative ionisation here is e⁻ + W(NO) → W⁺ + NO + 2 e⁻, at 10.25 eV. It's the lowest in the other methods too.", "In ωB97M-V the lowest dissociative attachment here is e⁻ + W(NO) → W⁻ + NO, at 1.61 eV. It's the lowest in the other methods too."]}, "structures": [{"species": "W(NO)", "spin": "quartet", "⟨S²⟩_in_ωB97M-V": 4.22, "spins_relaxed": ["doublet", "quartet", "sextet"], "electronic_energies_of_other_low_spins_over_this_one_eV": {"doublet": {"ωB97M-V": 0.09, "PBE0-D3(BJ)": 0.35, "r²SCAN-D4": 0.23, "B2GP-PLYP-D3(BJ)": 0.08, "note": "This is a mixture of spins (⟨S²⟩ is 1.17 in ωB97M-V), so the pure doublet's gap may differ much."}}, "starts_relaxed": {"by the learned potential": 26, "by DFT": 15}, "in_ωB97X-D3(BJ)": {"parts": [{"part": "W", "count": 1, "Hirshfeld_charge_e": 0.33, "Hirshfeld_spin": 3.7}, {"part": "NO", "count": 1, "distances_Å": {"W–N": 1.762}, "Hirshfeld_charge_e": -0.33, "Hirshfeld_spin": -0.7}], "zero_point_energy_eV": 0.187, "harmonic_wavenumbers_cm⁻¹": "374 376 559 1714", "atoms_Å": "W 0.000 0.000 0.000; N -1.037 -1.396 -0.282; O -1.741 -2.344 -0.475"}}, {"species": "W(NO)⁺", "spin": "quintet", "⟨S²⟩_in_ωB97M-V": 6.21, "spins_relaxed": ["singlet", "triplet", "quintet", "septet"], "electronic_energies_of_other_low_spins_over_this_one_eV": {"triplet": {"ωB97M-V": 0.17, "PBE0-D3(BJ)": 0.17, "r²SCAN-D4": 0.09, "B2GP-PLYP-D3(BJ)": 0.03, "note": "This is a mixture of spins (⟨S²⟩ is 2.19 in ωB97M-V), so the pure triplet's gap may differ much."}, "singlet": {"ωB97M-V": 0.35, "PBE0-D3(BJ)": 0.43, "r²SCAN-D4": 0.31, "B2GP-PLYP-D3(BJ)": -0.27, "note": "This is a mixture of spins (⟨S²⟩ is 0.98 in ωB97M-V), so the pure singlet's gap may differ much."}}, "starts_relaxed": {"by the learned potential": 56, "by DFT": 20}, "in_ωB97X-D3(BJ)": {"parts": [{"part": "W", "count": 1, "Hirshfeld_charge_e": 0.88, "Hirshfeld_spin": 3.88}, {"part": "NO", "count": 1, "distances_Å": {"W–N": 1.81}, "Hirshfeld_charge_e": 0.12, "Hirshfeld_spin": 0.12}], "zero_point_energy_eV": 0.186, "harmonic_wavenumbers_cm⁻¹": "348 357 527 1772", "atoms_Å": "W 0.000 0.000 0.000; N -1.030 -1.455 -0.311; O -1.687 -2.383 -0.510"}}, {"species": "W(NO)⁻", "spin": "triplet", "⟨S²⟩_in_ωB97M-V": 2.31, "spins_relaxed": ["singlet", "triplet", "quintet"], "electronic_energies_of_other_low_spins_over_this_one_eV": {"singlet": {"ωB97M-V": 0.49, "PBE0-D3(BJ)": 0.42, "r²SCAN-D4": 0.15, "B2GP-PLYP-D3(BJ)": -0.29, "note": "This is a mixture of spins (⟨S²⟩ is 1.00 in ωB97M-V), so the pure singlet's gap may differ much. It's probably about twice as large."}}, "starts_relaxed": {"by the learned potential": 32, "by DFT": 11}, "in_ωB97X-D3(BJ)": {"parts": [{"part": "W", "count": 1, "Hirshfeld_charge_e": -0.41, "Hirshfeld_spin": 2.43}, {"part": "NO", "count": 1, "distances_Å": {"W–N": 1.737}, "Hirshfeld_charge_e": -0.59, "Hirshfeld_spin": -0.43}], "zero_point_energy_eV": 0.177, "harmonic_wavenumbers_cm⁻¹": "366 368 612 1515", "atoms_Å": "W 0.000 0.000 0.000; N -0.974 -1.407 -0.302; O -1.667 -2.406 -0.518"}}], "notes_on_the_results": {"doubts": ["ωB97M-V is 0.40 eV from CCSD(T) for e⁻ + W(NO) → W⁺ + NO⁻ + e⁻, so the main value is unsure.", "CCSD(T) is unsure, since its triples move it by 0.64 eV for e⁻ + W(NO) → W⁺ + NO + 2 e⁻ (and over 0.6 eV for 1 more threshold).", "The doublet of W(NO) lies too close to its quartet to be sure of its spin.", "In ωB97M-V, W(NO) is a mixture of spins (⟨S²⟩ is 4.22, against 3.75 for a pure quartet), and no energy is corrected for that.", "The methods disagree on the spin of W(NO)⁺: the singlet is lower in B2GP-PLYP-D3(BJ), by up to 0.27 eV. The relaxed W(NO)⁺ is taken as the quintet in every method.", "In the reference determinant of B2GP-PLYP-D3(BJ), W(NO)⁺ is a mixture of spins (⟨S²⟩ is 6.52, against 6.00 for a pure quintet), which makes B2GP-PLYP-D3(BJ) less sure.", "The methods disagree on the spin of W(NO)⁻: the singlet is lower in B2GP-PLYP-D3(BJ), by up to 0.29 eV. The relaxed W(NO)⁻ is taken as the triplet in every method.", "In ωB97M-V, W(NO)⁻ is a mixture of spins (⟨S²⟩ is 2.31, against 2.00 for a pure triplet), and no energy is corrected for that.", "The quintet of W lies too close to its septet to be sure of its spin.", "In ωB97M-V, W(NO)⁻ at the neutral's structure is a mixture of spins (⟨S²⟩ is 2.37, against 2.00 for a pure triplet), and no energy is corrected for that.", "In ωB97M-V, W(NO) at the anion's structure is a mixture of spins (⟨S²⟩ is 4.15, against 3.75 for a pure quartet), and no energy is corrected for that."]}, "run_times": ["search over shapes, conformers and spins, with the learned potential OrbMol-v2 (3 atoms): 14 s on 4 vCPUs (AMD EPYC).", "ωB97X-D3(BJ) relaxations of a neutral species, with its vibrations, and its single points in four functionals and with spin–orbit coupling, and its ions at that structure, its Hartree–Fock orbitals and its dipole in small fields, in PySCF, 3 runs (1 to 3 atoms): 32 to 499 s each on 4 vCPUs (AMD EPYC, Intel Xeon).", "CCSD(T) in a quadruple-zeta basis, in PySCF, 3 runs (3 atoms): 189 to 249 s each on 8 vCPUs (AMD EPYC).", "search over the ions' shapes, conformers and spins, with the learned potential OrbMol-v2 (3 atoms): 27 s on 4 vCPUs (AMD EPYC).", "ωB97X-D3(BJ) relaxations of a cation, with its vibrations, and its single points in four functionals and with spin–orbit coupling, in PySCF, 3 runs (1 to 3 atoms): 20 to 583 s each on 4 vCPUs (AMD EPYC, Intel Xeon).", "ωB97X-D3(BJ) relaxations of an anion, with its vibrations, and its single points in four functionals and with spin–orbit coupling, in PySCF, 3 runs (1 to 3 atoms): 55 to 436 s each on 4 vCPUs (AMD EPYC, Intel Xeon).", "CCSD(T) in a quadruple-zeta basis, in PySCF, 6 runs (1 to 2 atoms): 9 to 64 s each on 4 vCPUs (AMD EPYC)."]}